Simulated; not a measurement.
{"formula": "Mg3Ga9Al2", "space_group": "Immm", "property": "plasma frequency and Fermi velocity", "method": {"name": "r²SCAN", "program": "The DFT code and BoltzTraP2 26.3.1", "known_error": "In our tests on 28 metals, its plasma frequencies missed the measured ones by 13% in the median and were mostly too high, most of all in the magnets Fe and FeSn, at 1.7 and 2.6 times the measured."}, "notes": ["BoltzTraP2 interpolated the bands from 2494 irreducible k-points. The sums over the Fermi surface are at 300 K, without spin–orbit coupling. The plasma frequency is Drude's, unscreened. All electrons are taken to have one mean free path λ, which isn't calculated. Correlations that make electrons heavier are left out."], "values": {"plasma_frequency_eV": 6.72, "rms_fermi_velocity_1e5_m_per_s": 10.0, "resistivity_times_mean_free_path_1e-16_ohm_m2": 11.7, "lowest_plasma_frequency_eV": 5.61, "highest_plasma_frequency_eV": 7.44, "resistivity_times_mean_free_path_along_best_axis_1e-16_ohm_m2": 9.87, "resistivity_times_mean_free_path_along_worst_axis_1e-16_ohm_m2": 14.8}, "structure": {"cell": {"a": 4.002, "b": 10.645, "c": 11.953}, "sites": [["Mg", "2a", 0, 0, 0], ["Mg", "4i", 0, 0, 0.3019], ["Ga", "2d", 0.5, 0, 0.5], ["Ga", "8l", 0, 0.2903, 0.1502], ["Ga", "8l", 0, 0.3792, 0.3524], ["Al", "4h", 0, 0.1875, 0.5]], "relaxed_in": "r²SCAN", "starting_structure": "a calculated one from the Alexandria database"}, "ground_state": {"method": "r²SCAN", "program": "dft", "energy_above_hull_meV_per_atom": 76, "magnetic_order": "none"}, "notes_on_the_results": {"notes": ["The plasma frequency is 7.44 eV along a, 6.96 along b and 5.61 along c, with a root mean square of 6.72. On their own k-mesh, these sums have 0.31 states per eV and atom at the Fermi level.", "The resistivity times λ is 9.87 × 10⁻¹⁶ Ω m² along a, 11.5 along b and 14.8 along c, with a harmonic mean of 11.7."]}, "run_times": {"this_property": ["r²SCAN single point with band energies, 10 runs (14 atoms, 192 k-points): from 11 s (bands at 60 k-points) to 48 s (bands at 1,247 k-points) on 16 vCPUs (AMD EPYC), summing to 4.2 min.", "BoltzTraP2, band interpolation and Boltzmann transport, 5 runs (14 atoms, 9 bands): from 11 s (60 irreducible k-points) to 59 s (2,494 irreducible k-points) on 4 vCPUs (AMD EPYC), summing to 2.0 min.", "Together these used 76 vCPU-minutes."]}}